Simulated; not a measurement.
{"formula": "TaNb14Ga", "space_group": "P4/mmm", "property": "relaxed structure and formation energy", "method": {"name": "r²SCAN", "program": "dft", "known_error": "On alloys and other crystals with few anions or none in our tests, it missed measured formation enthalpies by 0.05 eV per atom and volumes by 1.5% on average. Its competing phases and elements may have used any of our builds. Put on one zero, their energies agreed within 0.13 meV per atom in nine of ten, but about one magnetic run in fifty ended in another state."}, "notes": ["A learned potential took the relaxation's first steps, and DFT finished it. No distortion of lower symmetry was looked for, except any that an order of spins or orbitals brings, so the crystal may be unstable against one.", "The values with spin–orbit coupling rest on a further run, with no atom moved. All the others leave it out.", "The hull is built from a list of measured and predicted phases of these elements, in the same method. Most of those were relaxed by a learned potential and then loosely by DFT, which in a few left the potential's cell as it was.", "In our tests the cohesive energies of 22 transition metals missed by 0.4 eV per atom on average, and a compound carries its elements' errors in proportion.", "The states at the Fermi level are averaged over about 0.1 eV.", "A label such as Nb1 counts that element's sites, in the structure's order.", "The formation energy is relative to bcc Ta, bcc Nb and α-Ga.", "Our list of phases has no other structure of this formula, so none was compared."], "structure": {"cell": {"a": 6.589, "c": 6.59}, "sites": [["Ta", "1a", 0, 0, 0], ["Nb", "1b", 0, 0, 0.5], ["Nb", "1d", 0.5, 0.5, 0.5], ["Nb", "2e", 0, 0.5, 0.5], ["Nb", "2f", 0, 0.5, 0], ["Nb", "8r", 0.2482, 0.2482, 0.2525], ["Ga", "1c", 0.5, 0.5, 0]], "relaxed_in": "r²SCAN", "before_relaxation": {"source": "a calculated one from the Alexandria database", "space_group": "P4/mmm", "cell": {"a": 6.624, "c": 6.625}, "sites": [["Ta", "1a", 0, 0, 0], ["Nb", "1b", 0, 0, 0.5], ["Nb", "1d", 0.5, 0.5, 0.5], ["Nb", "2e", 0, 0.5, 0.5], ["Nb", "2f", 0, 0.5, 0], ["Nb", "8r", 0.2486, 0.2486, 0.2518], ["Ga", "1c", 0.5, 0.5, 0]]}}, "values": {"formation_energy_eV_per_atom": -0.042, "energy_above_hull_meV_per_atom": 31, "cohesive_energy_eV_per_atom": 6.34, "band_gap_eV": 0.0, "states_at_fermi_level_per_eV_per_atom": 1.25, "unenhanced_sommerfeld_coefficient_mJ_per_K2_per_mol_of_atoms": 2.94, "density_g_per_cm3": 9.0, "volume_Å3_per_atom": 17.88, "magnetic_order": "none", "formation_energy_with_spin_orbit_eV_per_atom": -0.043, "band_gap_with_spin_orbit_eV": 0.0, "states_at_fermi_level_with_spin_orbit_per_eV_per_atom": 1.25, "dimensions_of_bonding": 3, "is_polar": false, "nearest_neighbours_Å": {"Nb–Nb": 2.83, "Ta–Nb": 2.85, "Nb–Ga": 2.88}, "neighbours": {"Ta": "14 Nb (8 at 2.85 and 6 at 3.29 Å)", "Nb1": "12 Nb (8 at 2.83 and 4 at 3.29 Å) and 2 Ta at 3.29 Å", "Nb2": "12 Nb (8 at 2.86 and 4 at 3.29 Å) and 2 Ga at 3.29 Å", "Nb3": "14 Nb (8 at 2.84 and 6 at 3.29 Å)", "Nb4": "10 Nb (8 at 2.86 and 2 at 3.29 Å), 2 Ta at 3.29 Å and 2 Ga at 3.29 Å", "Nb5": "12 Nb (6 at 2.83 to 2.86 and 6 at 3.26 to 3.33 Å), 1 Ta at 2.85 Å and 1 Ga at 2.88 Å", "Ga": "14 Nb (8 at 2.88 and 6 at 3.29 Å)"}, "lowest_mixture_of_other_formulas": [{"formula": "TaNb6Ga", "space_group": "Pm-3", "share_of_atoms": 0.5, "formation_energy_eV_per_atom": -0.146, "structure_is_from": "Alexandria"}, {"formula": "Nb", "share_of_atoms": 0.5}], "energy_above_that_mixture_meV_per_atom": 31}, "notes_on_the_results": {"notes": ["The relaxed crystal is itself among the listed phases, one from Alexandria.", "No lower state came from starting with parallel or opposed spins."]}, "run_times": {"relaxation_and_ground_state": ["The learned potential PET-MAD, first guess at the structure, which DFT may not use (16 atoms): 11 s on 4 vCPUs (AMD EPYC).", "r²SCAN single point, 13 runs (16 atoms): from 21 s (108 k-points, light settings) to 69 s (108 k-points, spin-polarised, light settings) on 4 vCPUs (Intel Xeon), summing to 9.6 min.", "r²SCAN single point (16 atoms, 686 k-points): 21 s on 16 vCPUs (AMD EPYC).", "r²SCAN relaxation (16 atoms, 128 k-points, 5 steps): 9 s on 16 vCPUs (AMD EPYC).", "r²SCAN single point with band energies (16 atoms, 150 k-points, bands at 98 k-points): 12 s on 16 vCPUs (AMD EPYC).", "r²SCAN single point with density of states (16 atoms, 5×5×5 k-mesh, 10×10×10 k-mesh for the density of states): 11 s on 16 vCPUs (AMD EPYC).", "r²SCAN+SOC single point with density of states (16 atoms, 5×5×5 k-mesh, 10×10×10 k-mesh for the density of states): 45 s on 16 vCPUs (AMD EPYC).", "Together these used 65 vCPU-minutes."]}}